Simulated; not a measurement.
{"formula": "Sr3Au4Zn7", "space_group": "C2/m", "property": "orbital make-up of the electronic states", "method": {"name": "r²SCAN, with Löwdin's projections of the states", "program": "our DFT code", "known_error": "In our tests on 61 crystals, our DFT code and VASP agreed within 0.05 eV on a centre and 1 point on a share nine times in ten, but another choice of orbitals often changes a share by 10 to 60% of itself, and typically moves a centre by 0.1 eV, or by 0.3 for an early metal's d and 0.7 for a metal's p."}, "notes": ["Our DFT code projects the states on free atoms' orbitals, made orthogonal by Löwdin's method, and our own script averages over energy, so counts and shares are approximate.", "A shell's centre is the mean energy of the middle 80% of its filled states, over all its element's atoms, and its marks are the means around their 10% and 90% points. Its count includes its share of the bonds, so a formally empty shell has one too.", "In our tests against measurement (in arXiv:1505.05245 and arXiv:2007.11150), r²SCAN put the d states of Zn and Cd 1.6 to 3.2 eV too high.", "Energies are from the Fermi level, and states are counted down to −12 eV, or −17 for Zn 3d. A shell may have gaps between its marks, so its centre is a mean and needn't be a level. Weight in a distant band can pull a mark far out, and the centre too.", "Densities of states are of both spins, and are converged to about 5%, except beside narrow peaks and in dips. Those at the Fermi level are averaged over about 0.1 eV, so beside a steep edge they take in its tail.", "The empty d shell of Sr is projected on for the shares, and not for the counts.", "The d shell of Sr is wide enough to take in part of the neighbours' states, so its weight at the Fermi level can be too high.", "These states are calculated without spin–orbit coupling, which would split Au 5d."], "caution": "Some of these results are doubtful; see the notes after them.", "structure": {"cell": {"a": 16.373, "b": 4.39, "c": 9.438, "beta": 121.21}, "sites": [["Sr", "2a", 0, 0, 0], ["Sr", "4i", 0.2937, 0, 0.3186], ["Au", "4i", 0.125, 0, 0.8305], ["Au", "4i", 0.3607, 0, 0.7345], ["Zn", "2c", 0, 0, 0.5], ["Zn", "4i", 0.1082, 0, 0.3859], ["Zn", "4i", 0.3221, 0, 0.9843], ["Zn", "4i", 0.4916, 0, 0.3162]], "relaxed_in": "r²SCAN", "starting_structure": "a calculated one from the Alexandria database"}, "values": {"filled_shells": {"Au 5d": {"electrons_per_atom": 9.8, "centre_eV": -4.82, "lower_mark_eV": -6.0, "upper_mark_eV": -4.2}, "Zn 3d": {"electrons_per_atom": 10.0, "centre_eV": -7.47, "lower_mark_eV": -7.9, "upper_mark_eV": -6.9}}, "states_at_the_fermi_level_per_eV_per_atom": 0.38, "mean_states_per_eV_per_atom_in_ranges_from_the_fermi_level": {"−1.5 to 0 eV": 0.33, "−0.3 to 0 eV": 0.44, "0 to 0.3 eV": 0.36, "0 to 1.5 eV": 0.39}, "shares_at_the_fermi_level_percent": {"Sr 4d": 31, "Au 5d": 4, "Zn 3d": 1, "the rest": 64}, "states_at_the_fermi_level_per_eV_per_atom_of_its_element": {"Sr 4d": 0.56, "Au 5d": 0.051, "Zn 3d": 0.005}}, "ground_state": {"method": "r²SCAN", "program": "our DFT code", "energy_above_hull_meV_per_atom": 31, "magnetic_order": "none"}, "notes_on_the_results": {"notes": ["Within 1.5 eV of the Fermi level the density of states, per eV and atom and averaged over about 0.1 eV, is highest (0.46) at +1.35 eV. Within 1.5 eV of the Fermi level it is lowest (0.23) at −1.25 eV.", "The rest of the states lies in shells that aren't named, such as most elements' outer s, or in no orbital, as between the atoms. At the Fermi level it is so large that the named shells are a poor description. Most metals' empty p shells aren't projected on, so their neighbours' counts and shares take in part of that weight."]}, "run_times": {"this_property": ["Our DFT code, r²SCAN single point with density of states, 2 runs (14 atoms, 9×9×9 k-mesh, 17×17×17 k-mesh for the density of states): 4.1 to 5.0 min each on 16 vCPUs (AMD EPYC).", "Of these, the runs added for the analysis of the shells (methods run: r²SCAN) used 79 vCPU-minutes.", "Of these, the runs added for the analysis of the Fermi level (methods run: r²SCAN) used 66 vCPU-minutes.", "A calculation may also rest on runs that weren't added for it."]}}